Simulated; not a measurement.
{"formula": "PrPdIn", "space_group": "P-62m", "property": "electric field gradients and quadrupole couplings", "method": {"name": "r²SCAN", "program": "our DFT code", "known_error": "In our tests on 74 crystals, 83 quadrupole couplings of various elements lay typically 10% from the measured ones, and within 25% four times in five, though small ones can be far off."}, "notes": ["The gradients are for atoms at rest. Vzz is the tensor's principal value of largest size. A coupling is the size of eQVzz/h, for the isotope's tabulated quadrupole moment Q (Stone, IAEA, INDC(NDS)-0833, 2021). A site's number counts its element's sites in the structure's order.", "Spin–orbit coupling is left out, which can move the gradients at and beside In. In our tests it moved some heavy elements' by next to nothing, and Bi's in Bi₂Se₃ by over half.", "In our tests on five metals of lanthanides with 4f in the core, each relaxed in both codes, our DFT code's and VASP's gradients at atoms other than the lanthanide and Pt differed by up to a quarter, and small ones and their asymmetries by more.", "Any hyperfine field from the 4f moments of Pr is left out.", "The remaining notes are on the crystal's structure and ground state.", "Pr is calculated as trivalent, with its 4f electrons held in the core, so their moment and levels are left out. Its PAW file is pslibrary's, regenerated with an added f projector that was set by agreement with VASP."], "caution": "Some of these results are doubtful; see the notes after them.", "structure": {"cell": {"a": 7.754, "c": 4.077}, "sites": [["Pr", "3f", 0.4136, 0, 0], ["Pd", "1a", 0, 0, 0], ["Pd", "2d", "1/3", "2/3", 0.5], ["In", "3g", 0.7516, 0, 0.5]], "relaxed_in": "r²SCAN", "starting_structure": "a calculated one from the Materials Project"}, "values": {"sites": {"Pr": {"Vzz_1e21_V_per_m2": null}, "Pd1": {"Vzz_1e21_V_per_m2": 2.82, "asymmetry": 0.0, "isotope": "105Pd", "quadrupole_coupling_size_MHz": 45.0, "highest_NQR_line_MHz": 13.5}, "Pd2": {"Vzz_1e21_V_per_m2": 15.4, "asymmetry": 0.0, "isotope": "105Pd", "quadrupole_coupling_size_MHz": 246, "highest_NQR_line_MHz": 73.9}, "In": {"Vzz_1e21_V_per_m2": -2.94, "asymmetry": 0.56, "Vzz_axis": "at right angles to c", "isotope": "115In", "quadrupole_coupling_size_MHz": 54.9, "highest_NQR_line_MHz": 8.92}}}, "ground_state": {"method": "r²SCAN", "program": "our DFT code", "energy_above_hull_meV_per_atom": 0, "magnetic_order_without_4f_moments": "none"}, "notes_on_the_results": {"notes": ["In 10²¹ V/m², Vzz comes out as −3.89 (asymmetry 0.76) at Pr. That isn't given as a value, since the 4f electrons are frozen as a round shell, which leaves out their own gradient.", "At In, a coarser mesh of k-points changes the gradient by 6%.", "By Löwdin's projections, In's p orbital along the axis of Vzz holds 0.81 electrons, and the two across it 0.74 each on average. These counts move charge from anions to cations, so they compare only between sites with like neighbours, and to about 0.03 electron. In our tests an imbalance of under 0.2 electron followed the gradient poorly.", "The gradient at Pd1 and Pd2 is what is left of large parts that cancel. In our repeats of gradients over 0.3 × 10²¹ V/m² that passed our other checks, our DFT code's and VASP's sizes differed by over a quarter at 3 of 36 sites of Pd and 12 of 55 of Pt.", "At Pd1 and Pd2, a coarser mesh of k-points may change the gradient by up to a quarter, or by 0.04 × 10²¹ V/m² where it is small.", "The remaining notes are on the crystal's structure and ground state.", "Learned potentials relaxed some other structures of this formula and put them higher, and DFT didn't calculate them, so one may still be lower."]}, "run_times": {"this_property": ["Our DFT code, r²SCAN single point with electric field gradients (9 atoms, 2,420 k-points): 26 s on 16 vCPUs (AMD EPYC).", "Our DFT code, r²SCAN single point with electric field gradients (9 atoms, 1,024 k-points): 51 s on 4 vCPUs (AMD EPYC).", "Our DFT code, r²SCAN single point (9 atoms, 588 k-points): 42 s on 4 vCPUs (AMD EPYC).", "Together these used 13 vCPU-minutes."]}}